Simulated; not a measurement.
{"material": "amorphous SiO₂/largely crystalline HfO₂ with an oxide layer of 50% Dy and 50% Gd, at 3.6×10¹⁴ cations/cm²", "family": "thinner and thicker dipole layers between amorphous silica and largely crystalline hafnia", "design": {"dopant": "Dy", "codopant": "Gd", "share": 50, "cations": 4}, "added_cations_1e14_per_cm2": {"Dy": 1.81, "Gd": 1.81}, "method": "Learned potentials made this structure. NEP89 quenched the two films, and PET-MAD relaxed them, and then, with every mass set to 25 u, melted the middle of the stack at 5000 K, held it at 3200 K for 4.5 ps, cooled it to 1400 K in 9 ps and then to 100 K, and relaxed it. r²SCAN in VASP at 420 eV (PAW, Γ point, dipole correction) then relaxed it for up to 12 steps, towards 0.12 eV/Å. Atoms tagged 0 stayed where the potentials put them, and those tagged 2 moved as one body. A threshold shift is the vacuum step of a blank, which is the same stack with a layer of HfO₂, less this stack's. The learned potential is poor for open 4f shells, so it melted Y in place of Dy, and only the DFT relaxation tells the two apart. There Dy is trivalent, with its 4f electrons held in the core, so their levels are left out of the gap. The learned potential is poor for open 4f shells, so it melted Y in place of Gd, and only the DFT relaxation tells the two apart. There Gd is trivalent, with its 4f electrons held in the core, so their levels are left out of the gap. Our DFT code has no PAW file of Eu, Gd or Yb with 4f in the core, so VASP calculated these cells. The undoped ones are our DFT code's. The blank's layer has as many cations as this one. What HSE06 adds to the blank is taken from a blank with eight. No cell was tested for whether bonds still join the silica to the hafnia.", "check_against_measurements": "At this dose the method failed its check. With La, Al and Y, mean shifts from the blank were 0.165 V off, where predicting no shift gives 0.166, though the three came out in the measured order. From the stack with no layer, which wasn't the check's zero, they were 0.05 V off. The measured values were interpolated or scaled from other doses, and the other elements and quantities are unchecked at this one. Measured with Dy alone, in other stacks: about −0.25 V from a 1 nm cap, of which an unknown share reached the interface (Van Elshocht et al., Journal of Vacuum Science and Technology B 27, 209, 2009). Measured with Gd alone, in other stacks: about −0.35 V from a cap of unknown dose, though +0.11 V without the gate's silicon overlayer (Caraveo-Frescas et al., Applied Physics Letters, 2012).", "limits": "There is no silicon channel, gate metal or fixed charge, and the layer was put at the interface by hand. The potentials have no explicit long-range electrostatics. PET-MAD's energies favour large dipoles more than r²SCAN's do, so it probably exaggerates differences between layers. The slab's free faces can set its gap. The melt's height is fixed by an assumed volume for each oxide, which the added thickness mostly repeats.", "note": "This is one small glass. Its step scatters from glass to glass by 0.6 to 1.2 V, depending on the layer, so only the mean of many is a prediction. A state's shares are of its weight inside VASP's PAW spheres, and another division would give other shares.", "caution": "Some of these results are doubtful; see the notes after them.", "zero_of_the_shifts": "The blank only adds HfO₂ to HfO₂, which should shift nothing, yet its vacuum step lies 0.21 ± 0.05 V from that of the stack with no layer, for an unknown cause. So the zero of these shifts is unsure by about that much, and those from the blank were mostly more negative than the measured ones.", "threshold_shift_of_all_cells_V": {"mean": -0.305, "standard_error": 0.072, "cells": 127, "mean_from_the_stack_with_no_layer": -0.09}, "r2SCAN": {"vacuum_step_hafnia_less_silica_eV": -0.985, "slab_gap_eV": 3.916, "highest_filled_state_shares": {"O": 0.94, "Si": 0.0, "Hf": 0.06, "Gd": 0.0, "Dy": 0.0}, "lowest_empty_state_shares": {"O": 0.19, "Si": 0.0, "Hf": 0.79, "Gd": 0.0, "Dy": 0.03}, "threshold_shift_V": 0.178, "largest_force_left_eV_per_angstrom": 0.117, "dopants": {"Dy": {"effective_coordination_number": 4.99, "oxygen_bond_angstrom": 2.238, "share_of_its_oxygens_on_Si": 0.3, "share_of_its_oxygens_on_Hf": 0.9}, "Gd": {"effective_coordination_number": 5.39, "oxygen_bond_angstrom": 2.276, "share_of_its_oxygens_on_Si": 0.55, "share_of_its_oxygens_on_Hf": 0.55}}, "Si_O_Si_bridges": 44, "oxygens_on_one_Si": 8, "O_O_bonds": 0}, "HSE06_on_that_structure": {"slab_gap_eV": 4.941}, "structure_from_the_learned_potentials": {"cell_angstrom": [10.5, 10.5, 28.0], "elements": "O Si Si O O Si Si O O Si O O Si O O O O O Si O O O O O O O O O Si O O Si O O O Si Si O O O Si O O O Si O O Si O O Si Si Si O Si O O O O Si O O Si Si Si O Si Si O O O O Hf Hf O Hf Hf O O O Hf Hf O O O O O O O O O O Hf O O O Hf Hf Hf O O O O O O Hf O Hf O O O O O O O O O Hf Hf Hf O O O Hf O O O Hf O O Hf Hf Hf O O Hf O O Hf O O Hf O Hf O O Gd O O O Dy Dy O Gd", "tags": "1000101111101001001100001010101011101111000010000101110001101010001001101211121122121222121222211212211122211212112222212111111212112122221111221111111111", "positions_angstrom": [[10.226, 0.25, 9.877], [2.773, 7.508, 6.153], [5.548, 6.995, 6.957], [3.584, 1.217, 7.898], [2.777, 1.316, 10.545], [3.217, 6.475, 8.663], [10.431, 4.931, 10.676], [3.221, 3.308, 12.547], [4.641, 10.094, 9.915], [5.076, 9.533, 11.347], [8.254, 2.503, 9.24], [2.497, 7.604, 7.753], [3.606, 9.129, 13.776], [8.548, 8.969, 5.995], [0.393, 4.509, 6.732], [2.754, 8.102, 12.82], [6.854, 7.806, 7.469], [10.115, 5.268, 9.095], [3.94, 1.066, 9.498], [4.168, 10.173, 12.573], [9.142, 8.653, 8.565], [6.147, 5.694, 6.196], [2.276, 0.732, 5.766], [8.913, 0.657, 7.532], [1.479, 4.448, 10.867], [10.33, 0.14, 5.388], [0.886, 0.054, 12.44], [8.212, 4.478, 7.439], [0.034, 9.942, 11.288], [4.796, 1.503, 5.616], [9.383, 3.784, 11.166], [2.027, 4.667, 6.685], [2.873, 6.914, 10.191], [9.005, 9.738, 11.917], [5.206, 2.056, 9.837], [0.05, 9.358, 8.986], [5.429, 3.635, 9.643], [6.546, 9.832, 12.03], [4.911, 7.921, 11.444], [7.543, 9.98, 15.971], [6.69, 4.342, 6.896], [7.545, 0.778, 5.272], [4.416, 7.71, 6.001], [2.776, 3.269, 6.276], [7.795, 0.137, 11.323], [5.593, 3.934, 8.038], [2.401, 5.958, 5.718], [9.656, 5.201, 7.547], [9.346, 6.672, 6.936], [7.84, 1.72, 11.72], [8.824, 0.057, 6.0], [3.015, 4.401, 11.406], [9.834, 6.144, 13.405], [0.606, 8.641, 10.373], [1.202, 10.078, 6.093], [2.55, 5.073, 8.174], [4.798, 6.534, 8.317], [10.177, 6.083, 11.808], [4.097, 4.376, 10.195], [6.364, 1.635, 6.029], [6.719, 3.994, 10.602], [6.475, 1.238, 7.611], [8.034, 3.029, 10.749], [3.366, 1.736, 6.383], [7.773, 1.135, 8.594], [0.888, 9.844, 7.684], [3.462, 7.184, 11.677], [8.456, 7.984, 7.261], [6.737, 3.186, 5.784], [3.478, 5.703, 12.317], [7.464, 0.044, 9.749], [1.851, 8.677, 5.5], [3.21, 1.099, 16.125], [4.557, 2.186, 22.302], [1.897, 2.64, 15.028], [7.931, 3.47, 18.43], [0.902, 4.904, 18.423], [2.806, 1.038, 22.726], [2.935, 8.147, 17.184], [5.277, 7.404, 18.098], [2.804, 10.104, 21.199], [6.31, 10.102, 21.197], [0.817, 5.13, 16.42], [4.557, 3.439, 20.721], [0.419, 6.975, 14.225], [6.309, 8.729, 22.667], [9.807, 8.728, 22.678], [8.068, 8.691, 20.716], [6.21, 10.066, 19.019], [2.805, 6.29, 22.728], [0.198, 8.654, 16.568], [4.557, 0.714, 20.912], [9.804, 4.848, 21.203], [8.056, 5.967, 20.908], [6.308, 1.037, 22.725], [0.927, 6.873, 18.251], [6.557, 0.62, 17.391], [4.556, 7.437, 22.299], [1.389, 1.471, 18.733], [1.049, 8.691, 20.716], [8.059, 3.441, 20.719], [10.343, 10.324, 18.937], [6.627, 6.846, 15.695], [2.691, 10.069, 19.138], [1.056, 0.718, 20.91], [2.803, 4.85, 21.206], [4.555, 5.964, 20.913], [1.158, 8.845, 18.362], [6.344, 4.605, 19.086], [6.308, 3.479, 22.674], [8.327, 1.509, 17.92], [8.059, 0.718, 20.907], [9.678, 1.68, 15.204], [8.337, 6.783, 13.712], [1.056, 3.44, 20.723], [2.802, 8.73, 22.667], [6.307, 6.289, 22.726], [8.059, 2.184, 22.301], [6.307, 4.851, 21.203], [7.587, 5.197, 15.013], [4.558, 8.689, 20.716], [3.186, 2.165, 18.021], [2.794, 4.7, 19.086], [4.472, 9.063, 18.571], [9.592, 4.659, 14.151], [5.99, 2.481, 17.791], [9.567, 4.664, 19.116], [8.058, 7.437, 22.299], [8.327, 4.168, 16.587], [9.802, 3.477, 22.677], [0.086, 3.3, 15.558], [4.653, 6.869, 16.322], [1.053, 7.438, 22.3], [0.457, 2.893, 17.686], [9.804, 6.285, 22.728], [9.807, 10.099, 21.201], [9.806, 1.034, 22.728], [1.054, 5.965, 20.912], [4.569, 3.784, 18.449], [6.075, 4.459, 14.19], [3.067, 6.294, 15.189], [1.356, 7.014, 15.975], [2.806, 3.479, 22.678], [1.056, 2.184, 22.305], [4.461, 2.071, 15.05], [4.574, 4.877, 16.766], [2.537, 1.277, 12.738], [2.75, 10.176, 14.634], [1.411, 0.432, 17.061], [4.842, 8.433, 14.568], [9.65, 0.144, 16.61], [7.07, 8.553, 14.396], [4.651, 10.382, 16.969], [3.971, 4.11, 14.554]]}, "structure_after_r2SCAN": {"cell_angstrom": [10.5, 10.5, 28.0], "elements": "O Si Si O O Si Si O O Si O O Si O O O O O Si O O O O O O O O O Si O O Si O O O Si Si O O O Si O O O Si O O Si O O Si Si Si O Si O O O O Si O O Si Si Si O Si Si O O O O Hf Hf O Hf Hf O O O Hf Hf O O O O O O O O O O Hf O O O Hf Hf Hf O O O O O O Hf O Hf O O O O O O O O O Hf Hf Hf O O O Hf O O O Hf O O Hf Hf Hf O O Hf O O Hf O O Hf O Hf O O Gd O O O Dy Dy O Gd", "tags": "1000101111101001001100001010101011101111000010000101110001101010001001101211121122121222121222211212211122211212112222212111111212112122221111221111111111", "positions_angstrom": [[10.19, 0.238, 9.876], [2.773, 7.508, 6.153], [5.548, 6.995, 6.957], [3.584, 1.217, 7.898], [2.674, 1.308, 10.485], [3.217, 6.475, 8.663], [10.398, 4.93, 10.652], [3.247, 3.31, 12.365], [4.589, 10.112, 9.894], [4.981, 9.562, 11.338], [8.252, 2.497, 9.243], [2.497, 7.604, 7.753], [3.415, 9.156, 13.706], [8.548, 8.969, 5.995], [0.393, 4.509, 6.732], [2.601, 8.132, 12.721], [6.854, 7.806, 7.469], [10.115, 5.268, 9.095], [3.884, 1.083, 9.497], [4.041, 10.189, 12.534], [9.142, 8.653, 8.565], [6.147, 5.694, 6.196], [2.276, 0.732, 5.766], [8.913, 0.657, 7.532], [1.453, 4.5, 10.84], [10.33, 0.14, 5.388], [0.77, 0.042, 12.453], [8.212, 4.478, 7.439], [-0.032, 9.909, 11.285], [4.796, 1.503, 5.616], [9.399, 3.748, 11.16], [2.027, 4.667, 6.685], [2.832, 6.921, 10.168], [8.918, 9.68, 11.868], [5.131, 2.092, 9.865], [0.05, 9.358, 8.986], [5.421, 3.655, 9.642], [6.448, 9.877, 12.02], [4.844, 7.944, 11.458], [7.289, 10.037, 15.752], [6.69, 4.342, 6.896], [7.545, 0.778, 5.272], [4.416, 7.71, 6.001], [2.776, 3.269, 6.276], [7.733, 0.132, 11.316], [5.593, 3.934, 8.038], [2.401, 5.958, 5.718], [9.656, 5.201, 7.547], [9.346, 6.672, 6.936], [7.819, 1.709, 11.718], [8.824, 0.057, 6.0], [3.002, 4.454, 11.311], [9.635, 6.234, 13.248], [0.597, 8.636, 10.37], [1.202, 10.078, 6.093], [2.55, 5.073, 8.174], [4.798, 6.534, 8.317], [10.048, 6.135, 11.679], [4.116, 4.484, 10.132], [6.364, 1.635, 6.029], [6.722, 3.993, 10.592], [6.475, 1.238, 7.611], [8.031, 3.019, 10.755], [3.366, 1.736, 6.383], [7.773, 1.135, 8.594], [0.888, 9.844, 7.684], [3.387, 7.209, 11.654], [8.456, 7.984, 7.261], [6.737, 3.186, 5.784], [3.426, 5.726, 12.291], [7.422, 0.049, 9.738], [1.851, 8.677, 5.5], [2.944, 1.157, 15.947], [4.272, 2.269, 22.002], [1.644, 2.71, 14.797], [7.651, 3.547, 18.174], [0.623, 4.992, 18.169], [2.521, 1.12, 22.426], [2.687, 8.223, 17.024], [5.101, 7.551, 17.843], [2.518, 10.186, 20.899], [6.024, 10.184, 20.897], [0.586, 5.205, 16.183], [4.271, 3.522, 20.42], [0.197, 7.094, 14.055], [6.024, 8.812, 22.367], [9.522, 8.811, 22.378], [7.782, 8.774, 20.416], [5.935, 10.175, 18.763], [2.519, 6.373, 22.427], [-0.041, 8.742, 16.336], [4.272, 0.797, 20.611], [9.519, 4.931, 20.903], [7.771, 6.049, 20.607], [6.022, 1.12, 22.425], [0.666, 6.952, 17.988], [6.304, 0.704, 17.142], [4.271, 7.519, 21.999], [1.098, 1.55, 18.483], [0.763, 8.773, 20.416], [7.774, 3.524, 20.418], [10.068, 10.411, 18.667], [6.395, 6.832, 15.453], [2.41, 10.173, 18.861], [0.77, 0.8, 20.61], [2.518, 4.932, 20.905], [4.27, 6.046, 20.612], [0.885, 8.923, 18.119], [6.063, 4.672, 18.813], [6.023, 3.561, 22.373], [8.052, 1.595, 17.662], [7.773, 0.8, 20.607], [9.406, 1.782, 14.979], [8.123, 6.84, 13.498], [0.77, 3.522, 20.423], [2.517, 8.812, 22.367], [6.021, 6.371, 22.426], [7.773, 2.267, 22.001], [6.021, 4.933, 20.902], [7.397, 5.228, 14.78], [4.272, 8.772, 20.416], [2.9, 2.244, 17.784], [2.525, 4.789, 18.804], [4.2, 9.16, 18.308], [9.4, 4.744, 13.966], [5.708, 2.556, 17.517], [9.284, 4.748, 18.835], [7.773, 7.519, 21.998], [8.099, 4.237, 16.356], [9.517, 3.559, 22.377], [-0.142, 3.367, 15.35], [4.454, 6.924, 16.131], [0.768, 7.52, 22.0], [0.189, 2.98, 17.439], [9.518, 6.368, 22.428], [9.521, 10.181, 20.901], [9.521, 1.116, 22.428], [0.769, 6.048, 20.612], [4.297, 3.834, 18.219], [5.929, 4.405, 13.988], [2.848, 6.399, 15.018], [1.138, 7.095, 15.787], [2.521, 3.562, 22.378], [0.77, 2.266, 22.005], [4.132, 2.014, 14.707], [4.352, 4.944, 16.563], [2.421, 1.348, 12.712], [2.523, 10.156, 14.564], [1.129, 0.542, 16.808], [4.654, 8.469, 14.492], [9.376, 0.216, 16.362], [6.869, 8.58, 14.225], [4.398, 10.486, 16.744], [3.812, 4.161, 14.383]]}, "notes_on_the_results": {"known_limit": "Where our DFT code holds a lanthanide's 4f shell in the core, it uses pslibrary's PAW files with an added f projector. That projector was set by agreement with VASP, so a repeat in VASP isn't wholly independent. "}, "run_times": ["melt and quench of 2 cells with the learned potential PET-MAD, 64 runs (154 atoms): 1,922 to 4,210 s each on 4 vCPUs (AMD EPYC, Intel Xeon).", "r²SCAN relaxation in VASP, 128 runs (154 atoms): 624 to 10,352 s each on 16 vCPUs (AMD EPYC, Intel Xeon).", "HSE06 single point in VASP, 4 runs (154 atoms): 999 to 1,909 s each on 16 vCPUs (AMD EPYC, Intel Xeon)."]}